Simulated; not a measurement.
{"formula": "Sc2O3", "space_group": "Ia-3", "property": "the electronic and static permittivities, Born charges and optical vibrations at Γ", "method": {"name": "the dielectric response, starting from the crystal as relaxed in r²SCAN+rVV10", "program": "our DFT code", "run_in": "r²SCAN+rVV10", "as_run": ["Our DFT code calculated the response to a field by perturbation theory in r²SCAN, and the vibrations at Γ from displacements in r²SCAN+rVV10, for the relaxed crystal."], "by_quantity": ["birefringence: r²SCAN, of the electrons alone, at long wavelengths; in size", "electronic permittivity: r²SCAN", "refractive index: r²SCAN, of the electrons alone, at long wavelengths"], "in_general": "Perturbation theory gives the electronic permittivity and, except in most magnets, the Born charges. Where it can't take the ground state's functional, another stands in. Harmonic vibrations give the ions' part. Against measurements, r²SCAN's electronic permittivity was typically 5% off (HSE06's 2%), at worst 31% high or 66% low, and the top frequency 3%. Across 120 crystals, r²SCAN's static permittivity was typically 4% off below 20, and 21% above. Our DFT code gives the electrons' response and force constants. A repeat uses VASP. Our own scripts take slopes where runs give only forces or Berry phases, impose symmetry and sum rules, find the modes, and apply Gonze and Lee's formulas."}, "notes": ["Our DFT code calculated the response to a field by perturbation theory in r²SCAN, and the vibrations at Γ from displacements in r²SCAN+rVV10, for the relaxed crystal."], "structure": {"cell": {"a": 9.814}, "sites": [["Sc", "8a", 0, 0, 0], ["Sc", "24d", 0.2859, 0, 0.25], ["O", "48e", 0.0954, 0.1416, 0.6311]], "relaxed_in": "r²SCAN+rVV10", "starting_structure": "a measured one from the Crystallography Open Database"}, "values": {"electronic_permittivity": "4.26 (in r²SCAN)", "static_permittivity": 15.2, "refractive_index": "2.064 (in r²SCAN)", "birefringence": "0 (in r²SCAN)", "lowest_optical_vibration_at_Γ_in_cm⁻¹": 163, "highest_vibration_at_Γ_without_the_longitudinal_shift_in_cm⁻¹": 673, "highest_vibration_at_Γ_with_the_longitudinal_shift_in_cm⁻¹": 725}, "notes_on_the_results": {"notes": ["Electronic permittivity ε∞, with the ions held: 4.26. Well below the gap and above the vibrations, the mean gives a refractive index of 2.064.", "Born charges in e, as means over directions: Sc1 +3.86 (principal values +2.91, +4.34 and +4.34), Sc2 +3.72 (principal values +3.33, +3.56 and +4.25), O −2.50 (principal values −3.00, −2.32 and −2.19).", "Static permittivity, with the ions free and the cell held: 15.2. Of the 11.0 that the ions add to the mean, 3.31 comes from the vibration at 410 cm⁻¹ (kinetic energy 72% O and 28% Sc), 3.30 from that at 360 cm⁻¹ (79% O and 21% Sc) and 1.57 from that at 335 cm⁻¹ (67% O and 33% Sc). The lowest vibration that adds 0.1 or more is at 253 cm⁻¹ (93% Sc), and adds 0.26. The polar vibrations' mean frequency, weighted by what each adds and taken over inverse squares, is 361 cm⁻¹.", "Optical vibrations at Γ, without the longitudinal shift, run from 163 to 673 cm⁻¹, and number 117. The lowest one's kinetic energy is 86% Sc and 14% O, and the highest one's 90% O and 10% Sc. With the field that a long polar wave brings, the highest frequency in any direction is 725 cm⁻¹, and that vibration's kinetic energy is 70% O and 30% Sc."]}, "run_times": {"this_calculation": ["Our DFT code, r²SCAN+rVV10 finite-difference Γ-point phonons with their ground state (40 atoms, 3×3×3 k-mesh): 8.3 min on 16 vCPUs (AMD EPYC).", "Our DFT code, r²SCAN DFPT permittivity and Born charges with their ground state (40 atoms, 3×3×3 k-mesh): 42 s on 16 vCPUs (AMD EPYC).", "Together these used 2.4 vCPU-hours."]}}